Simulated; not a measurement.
{"formula": "C12H20Cl2ORuS", "space_group": "P-1", "property": "orbital make-up of the electronic states", "method": {"name": "r²SCAN+rVV10, with Löwdin's projections of the states", "program": "our DFT code", "known_error": "In our tests on 61 crystals, our DFT code and VASP agreed within 0.05 eV on a centre and 1 point on a share nine times in ten, but another choice of orbitals often changes a share by 10 to 60% of itself, and typically moves a centre by 0.1 eV, or by 0.3 for an early metal's d and 0.7 for a metal's p."}, "notes": ["Our DFT code projects the states on free atoms' orbitals, made orthogonal by Löwdin's method, and our own script averages over energy, so counts and shares are approximate.", "A shell's centre is the mean energy of the middle 80% of its filled states, over all its element's atoms, and its marks are the means around their 10% and 90% points. Its count includes its share of the bonds, so a formally empty shell has one too.", "What a shell has below the lowest energy that is counted, as in the 2s bands of N, O and F, is left out, so its count can be short.", "Energies are from the valence-band top, and states are counted down to −12 eV. A shell may have gaps between its marks, so its centre is a mean and needn't be a level. Weight in a distant band can pull a mark far out, and the centre too.", "The shares of the highest filled and the lowest empty state are means over any states that are degenerate with them. Those within 0.3 eV can differ, since a flatter band nearby can outweigh that state.", "The rest of the states lies in shells that aren't named, such as most elements' outer s, or in no orbital, as between the atoms. Most metals' empty p shells aren't projected on, so their neighbours' counts and shares take in part of that weight.", "The remaining notes are on the crystal's structure and ground state.", "In a crystal of molecules, the gap in r²SCAN+rVV10 was typically 35 to 45% narrower than by G₀W₀ in our tests."], "structure": {"cell": {"a": 7.693, "b": 9.149, "c": 10.727, "alpha": 108.56, "beta": 94.42, "gamma": 97.92}, "sites": [["Ru", "2i", 0.2066, 0.1849, 0.24], ["H", "2i", 0.0656, 0.3795, 0.6406], ["H", "2i", 0.0109, 0.8145, 0.4775], ["H", "2i", 0.0685, 0.646, 0.5116], ["H", "2i", 0.0498, 0.3647, 0.0359], ["H", "2i", 0.1224, 0.0889, 0.9435], ["H", "2i", 0.1476, 0.6504, 0.1222], ["H", "2i", 0.1932, 0.5711, 0.2488], ["H", "2i", 0.1789, 0.4953, 0.8822], ["H", "2i", 0.2047, 0.2964, 0.8396], ["H", "2i", 0.2524, 0.8989, 0.0213], ["H", "2i", 0.3225, 0.1227, 0.5201], ["H", "2i", 0.355, 0.3007, 0.6589], ["H", "2i", 0.3649, 0.628, 0.1641], ["H", "2i", 0.3587, 0.9912, 0.7068], ["H", "2i", 0.3867, 0.4487, 0.9215], ["H", "2i", 0.4063, 0.7236, 0.668], ["H", "2i", 0.4552, 0.4668, 0.2607], ["H", "2i", 0.5022, 0.2793, 0.5346], ["H", "2i", 0.5353, 0.8562, 0.1491], ["H", "2i", 0.4219, 0.9103, 0.289], ["C", "2i", 0.0311, 0.3088, 0.5362], ["C", "2i", 0.1916, 0.4105, 0.0494], ["C", "2i", 0.2262, 0.5738, 0.1522], ["C", "2i", 0.2292, 0.1307, 0.0253], ["C", "2i", 0.2438, 0.4122, 0.9148], ["C", "2i", 0.2824, 0.2962, 0.0936], ["C", "2i", 0.3049, 0.0224, 0.0694], ["C", "2i", 0.3674, 0.2489, 0.554], ["C", "2i", 0.418, 0.3446, 0.2018], ["C", "2i", 0.439, 0.0714, 0.1817], ["C", "2i", 0.4949, 0.2336, 0.2453], ["C", "2i", 0.4858, 0.0445, 0.768], ["O", "2i", 0.2959, 0.4983, 0.4968], ["S", "2i", 0.2275, 0.3293, 0.4613], ["Cl", "2i", 0.0691, 0.9659, 0.2971], ["Cl", "2i", 0.0811, 0.7417, 0.7781]], "relaxed_in": "r²SCAN+rVV10", "starting_structure": "a measured one from the Crystallography Open Database"}, "values": {"filled_shells": {"Ru 4d": {"electrons_per_atom": 6.8, "centre_eV": -1.82, "lower_mark_eV": -5.1, "upper_mark_eV": -0.2}, "H 1s": {"electrons_per_atom": 0.7, "centre_eV": -5.69, "lower_mark_eV": -9.6, "upper_mark_eV": -3.4}, "C 2p": {"electrons_per_atom": 3.0, "centre_eV": -5.44, "lower_mark_eV": -8.9, "upper_mark_eV": -2.9}, "O 2p": {"electrons_per_atom": 4.8, "centre_eV": -3.52, "lower_mark_eV": -7.1, "upper_mark_eV": -1.6}, "S 3p": {"electrons_per_atom": 2.4, "centre_eV": -6.41, "lower_mark_eV": -8.2, "upper_mark_eV": -3.5}, "Cl 3p": {"electrons_per_atom": 5.5, "centre_eV": -2.08, "lower_mark_eV": -3.5, "upper_mark_eV": -0.5}}, "shares_within_0.3_eV_of_the_valence_band_top_percent": {"Ru 4d": 50, "Cl 3p": 27, "C 2p": 15, "O 2p": 2, "S 3p": 2, "H 1s": 2, "the rest": 2}, "shares_within_0.3_eV_of_the_conduction_band_bottom_percent": {"Ru 4d": 47, "C 2p": 27, "Cl 3p": 16, "H 1s": 2, "S 3p": 1, "O 2p": 1, "the rest": 6}, "shares_of_the_highest_filled_state_percent": {"Ru 4d": 46, "Cl 3p": 27, "C 2p": 17, "O 2p": 3, "S 3p": 2, "H 1s": 2, "the rest": 2}, "shares_of_the_lowest_empty_state_percent": {"Ru 4d": 48, "C 2p": 25, "Cl 3p": 16, "H 1s": 2, "S 3p": 1, "O 2p": 1, "the rest": 7}}, "ground_state": {"method": "r²SCAN+rVV10", "program": "our DFT code", "energy_above_hull_meV_per_atom": 117, "magnetic_order": "none"}, "notes_on_the_results": {"notes": ["The remaining notes are on the crystal's structure and ground state.", "Its volume ends 7% smaller than in the measured structure from which it began. The calculation leaves out thermal and zero-point expansion."]}, "run_times": {"this_property": ["Our DFT code, r²SCAN+rVV10 single point with density of states (74 atoms, 36 k-points, 336-point k-mesh for the density of states): 2.8 min on 16 vCPUs (AMD EPYC)."]}}